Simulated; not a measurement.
{"molecule": "MgH(tBu)", "what": "The cross section and rate for the ionisation of (tert-butyl)hydridomagnesium by electrons, with its polarisability, in the gas", "formula": "C4H10Mg", "ligands": {"tBu": "tert-butyl"}, "about": "Each species is calculated as one molecule in vacuum, in its lowest form found. Molecules are chosen to fill series, and some have never been made.", "series": ["The ions of MH(tBu), in the gas", "The ions of Mg(tBu)X, in the gas", "The ions of MgHX, in the gas", "The ions of MgH₂₋ₙ(tBu)ₙ, in the gas"], "method": {"structure": "The lowest form found of the neutral, a singlet, from starts that the learned potential OrbMol-v2 proposed. It was relaxed in ωB97X-D3(BJ), in PySCF.", "cross_section": "The binary-encounter-Bethe (BEB) model of Kim and Rudd (Phys. Rev. A 50, 3954), a formula with no fitted constant, on the binding and kinetic energies of Hartree–Fock orbitals from PySCF 2.15.1. Those are in def2-TZVP. The level with the largest share (98%) of the orbital that ωB97X-D3(BJ)'s ion lacks is moved to ωB97M-V's vertical ionisation energy, as is any that lies above that, and the others keep Hartree–Fock's energies, which are often too deep. The rates depend strongly on those levels, so they're rougher than the peak. It's the total over all the ions that a collision gives, but leaves out excitation followed by autoionisation. Orbitals of like energies are listed together. Atoms beyond Ne have that basis uncontracted, and SBKJC core potentials, after Huo and Kim (Chem. Phys. Lett. 319, 576). Ionisation from those cores is left out.", "on_G₀W₀'s_levels": "The same sum, on ωB97X-D3(BJ)'s orbitals in that basis, with their binding energies from PySCF's G₀W₀ (density-fitted, by analytic continuation), and with no level moved. Each estimates a band of the photoelectron spectrum, without spin–orbit coupling, though beyond about 20 eV a real band often breaks up into satellites. Levels that DFT puts deeper than 40 eV only keep DFT's energies, and are marked so. A level's make-up is Löwdin's, in the free atoms' orbitals.", "dipole_and_polarisability": "ωB97M-V without its VV10 term, in PySCF, with all electrons in x2c-TZVPPall and diffuse functions. The polarisability is the electronic part alone, from the dipole in small static fields."}, "checks_against_measurements": ["On 13 measured peak cross sections of main-group molecules (etchants, CO2 and halides of Si, Ga, Ge and Sn), BEB on Hartree–Fock's levels is off by a mean of 1.54 Å² (20.6%), and it misses the limits that were set beforehand (20% in values, 50% in their differences, and 85% of those with the right sign). Its mean signed error is -9.8%, and its largest is 3.71 Å². Its differences between related molecules are 38% off, and 10 of the 11 that are clearly not zero have the right sign. On those 13, BEB on G₀W₀'s levels is off by 22.7%, and misses the limits too. On 7 more (alcohols, oxides of nitrogen and C2H2), which are too few to judge, the two are off by 12.5% and 20.6%, or 16.1% and 19.5% with a rough value for SiMe4.", "The rates, and the cross sections away from the peak, aren't checked.", "On 240 measured photoelectron bands up to 20 eV, of 50 small closed-shell molecules with no metal (matched in order), G₀W₀ is off by a mean of 0.24 eV (1.6%) and at most 1.0 eV, which passes the limit of 3% that was set beforehand. On 58 measured first bands of closed shells, many with heavy atoms, G₀W₀ is off by a mean of 0.15 eV (1.3%) and at most 0.5 eV, which passes the limit of 3% that was set beforehand. Radicals' aren't checked.", "On 16 measured polarisabilities (of hydrides, halides, three metallocenes and OsO4), ωB97M-V is off by a mean of 0.31 Å³ (3.6%), which passes the limit of 6% that was set beforehand, as do its trends. It had no case like this one, so this counts as unchecked."], "vertical_ionisation_energy_eV": {"ωB97M-V": 7.94, "PBE0-D3(BJ)": 7.72, "r²SCAN-D4": 7.59, "B2GP-PLYP-D3(BJ)": 7.87, "CCSD(T)": 7.97}, "Hartree–Fock_orbitals_[binding_eV,kinetic_eV,electrons]": [[8.5, 26.9, 2, "moved to the ionisation energy"], [10.9, 10.2, 2], [12.2, 34.2, 4], [13.7, 28.0, 2], [14.2, 26.6, 4], [15.8, 25.3, 4], [16.4, 22.1, 2], [19.6, 34.3, 2], [24.9, 34.4, 4], [28.7, 34.0, 2], [304.9, 436.0, 8]], "BEB_cross_section_Å²": {"8 eV": 0.0149, "10 eV": 0.537, "12 eV": 1.21, "15 eV": 2.92, "20 eV": 6.35, "30 eV": 10.9, "50 eV": 14.3, "70 eV": 14.7, "100 eV": 13.9, "200 eV": 10.7, "500 eV": 6.08, "1000 eV": 3.65}, "its_peak": {"eV": 66, "Å²": 14.7}, "BEB_rate_coefficient_for_Maxwellian_electrons_m³_per_s": {"kT = 2 eV": {"value": 7.1e-16, "with_the_methods'_highest_and_lowest_ionisation_energies": [7e-16, 8.5e-16]}, "kT = 3 eV": {"value": 4.4e-15, "with_the_methods'_highest_and_lowest_ionisation_energies": [4.4e-15, 5e-15]}, "kT = 5 eV": {"value": 2.4e-14, "with_the_methods'_highest_and_lowest_ionisation_energies": [2.4e-14, 2.6e-14]}, "kT = 10 eV": {"value": 1.1e-13, "with_the_methods'_highest_and_lowest_ionisation_energies": [1.1e-13, 1.2e-13]}}, "on_G₀W₀'s_levels": {"G₀W₀_levels_[binding_eV,kinetic_eV,electrons,make-up]": [[8.1, 27.5, 2, "60% C 2p, 31% H 1s"], [10.6, 10.3, 2, "66% H 1s, 28% Mg 3s"], [11.4, 34.9, 4, "75% C 2p, 22% H 1s"], [13.0, 28.7, 2, "56% C 2p, 43% H 1s"], [13.4, 27.1, 4, "61% C 2p, 37% H 1s"], [14.8, 25.9, 4, "67% C 2p, 29% H 1s"], [15.2, 22.3, 2, "69% C 2p, 26% H 1s"], [17.6, 35.3, 2, "43% C 2p, 29% C 2s"], [22.0, 35.2, 4, "48% C 2s, 34% H 1s"], [24.7, 34.7, 2, "66% C 2s, 21% H 1s"], [279.0, 435.5, 8, "99% C 1s", "DFT's"]], "BEB_cross_section_Å²": {"10 eV": 0.45, "12 eV": 1.28, "15 eV": 3.32, "20 eV": 7.22, "30 eV": 12.2, "50 eV": 15.7, "70 eV": 16.0, "100 eV": 15.1, "200 eV": 11.5, "500 eV": 6.53, "1000 eV": 3.9}, "its_peak": {"eV": 64, "Å²": 16.0}, "BEB_rate_coefficient_for_Maxwellian_electrons_m³_per_s": {"kT = 2 eV": 7.1e-16, "kT = 3 eV": 4.8e-15, "kT = 5 eV": 2.7e-14, "kT = 10 eV": 1.3e-13}, "agreement": "Its first level, at 8.14 eV, is 3% above ωB97M-V's vertical ionisation energy. Its peak is 9% above that on Hartree–Fock's levels, and its rate at kT = 3 eV is 8% above theirs."}, "in_ωB97M-V": {"dipole_moment_D": 0.26, "mean_polarisability_Å³": 12.6}, "atoms_in_ωB97X-D3(BJ)_Å": "Mg 0.000 0.000 0.000; H -0.411 -0.974 1.344; C 1.619 2.189 -1.280; C 0.505 1.201 -1.658; C -0.723 1.997 -2.129; C 0.998 0.321 -2.818; H 2.544 1.679 -0.956; H 1.896 2.830 -2.144; H 1.318 2.873 -0.465; H -1.555 1.341 -2.443; H -1.112 2.673 -1.347; H -0.474 2.634 -3.004; H 1.268 0.939 -3.702; H 1.900 -0.260 -2.553; H 0.231 -0.397 -3.159", "run_times": ["ωB97X-D3(BJ) relaxations of a neutral species, with its vibrations, and its single points in four functionals and with spin–orbit coupling, and its ions at that structure, its Hartree–Fock orbitals and its dipole in small fields, in PySCF (15 atoms): 416 s on 4 vCPUs (AMD EPYC).", "ωB97X-D3(BJ) single points of a neutral and its cation, with the neutral's Hartree–Fock orbitals and G0W0 levels, in PySCF (15 atoms): 42 s on 4 vCPUs (AMD EPYC)."]}